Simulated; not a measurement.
{"formula": "Co2NiAl9", "space_group": "Immm", "property": "orbital make-up of the electronic states", "method": {"name": "r²SCAN, with Löwdin's projections of the states", "program": "our DFT code", "known_error": "In our tests on 61 crystals, our DFT code and VASP agreed within 0.05 eV on a centre and 1 point on a share nine times in ten, but another choice of orbitals often changes a share by 10 to 60% of itself, and typically moves a centre by 0.1 eV, or by 0.3 for an early metal's d and 0.7 for a metal's p."}, "notes": ["Our DFT code projects the states on free atoms' orbitals, made orthogonal by Löwdin's method, and our own script averages over energy, so counts and shares are approximate.", "A shell's centre is the mean energy of the middle 80% of its filled states, over all its element's atoms, and its marks are the means around their 10% and 90% points. Its count includes its share of the bonds, so a formally empty shell has one too.", "Energies are from the Fermi level, and states are counted down to −12 eV, or −17 for Al 3p. A shell may have gaps between its marks, so its centre is a mean and needn't be a level. Weight in a distant band can pull a mark far out, and the centre too.", "Densities of states are of both spins, and are converged to about 5%, except beside narrow peaks and in dips. Those at the Fermi level are averaged over about 0.1 eV, so beside a steep edge they take in its tail.", "The rest of the states lies in shells that aren't named, such as most elements' outer s, or in no orbital, as between the atoms. Most metals' empty p shells aren't projected on, so their neighbours' counts and shares take in part of that weight.", "The remaining notes are on the crystal's structure and ground state.", "r²SCAN puts the magnetic metals Cr, Fe and Co too low in energy beside many of their compounds, so one that has been made can seem unstable, most of all where that element is among its competing phases."], "values": {"filled_shells": {"Co 3d": {"electrons_per_atom": 8.1, "centre_eV": -2.02, "lower_mark_eV": -3.7, "upper_mark_eV": -0.9}, "Ni 3d": {"electrons_per_atom": 8.9, "centre_eV": -3.03, "lower_mark_eV": -4.2, "upper_mark_eV": -1.9}, "Al 3p": {"electrons_per_atom": 2.2, "centre_eV": -4.25, "lower_mark_eV": -8.6, "upper_mark_eV": -1.1}}, "states_at_the_fermi_level_per_eV_per_atom": 0.29, "mean_states_per_eV_per_atom_in_ranges_from_the_fermi_level": {"−1.5 to 0 eV": 0.48, "−0.3 to 0 eV": 0.33, "0 to 0.3 eV": 0.25, "0 to 1.5 eV": 0.3}, "shares_at_the_fermi_level_percent": {"Al 3p": 47, "Co 3d": 30, "Ni 3d": 8, "the rest": 15}, "states_at_the_fermi_level_per_eV_per_atom_of_its_element": {"Co 3d": 0.51, "Ni 3d": 0.28, "Al 3p": 0.18}}, "structure": {"cell": {"a": 7.47, "b": 11.928, "c": 15.347}, "sites": [["Co", "4e", 0.1862, 0, 0], ["Co", "4i", 0, 0, 0.3018], ["Co", "8n", 0.2046, 0.3316, 0], ["Ni", "8l", 0, 0.3126, 0.2888], ["Al", "2b", 0, 0.5, 0.5], ["Al", "2d", 0.5, 0, 0.5], ["Al", "4g", 0, 0.1674, 0], ["Al", "4i", 0, 0, 0.1355], ["Al", "4j", 0.5, 0, 0.2514], ["Al", "8l", 0, 0.1619, 0.4133], ["Al", "8l", 0, 0.3244, 0.1281], ["Al", "8m", 0.2367, 0, 0.401], ["Al", "16o", 0.1868, 0.1465, 0.2547], ["Al", "16o", 0.2002, 0.3447, 0.4105]], "relaxed_in": "r²SCAN", "starting_structure": "a calculated one from the Materials Project"}, "ground_state": {"method": "r²SCAN", "program": "our DFT code", "energy_above_hull_meV_per_atom": 16, "magnetic_order": "none"}, "notes_on_the_results": {"notes": ["Within 1.5 eV of the Fermi level the density of states, per eV and atom and averaged over about 0.1 eV, is highest (1.01) at the lower end of that range. Within 1.5 eV of the Fermi level it is lowest (0.25) at +0.80 eV."]}, "run_times": {"this_property": ["Our DFT code, r²SCAN single point with density of states (48 atoms, 6×6×6 k-mesh, 11×11×11 k-mesh for the density of states): 19 min on 16 vCPUs (Intel Xeon)."]}}